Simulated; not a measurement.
{"formula": "Mg2NbN3", "space_group": "C2/c", "property": "point defect", "of": {"defect": "Pr on Mg's site"}, "method": {"name": "r²SCAN supercell at one k-point, searched from several starting structures in PBEsol, corrected for its size, and set against HSE06's band edges, with the 4f electrons of Pr held in the core, as many as Pr³⁺ has", "program": "VASP 6.6.1, with our DFT code for the band edges and the permittivity, and pydefect 0.10.1 for the correction", "known_error": "This sort of defect wasn't checked systematically, but donors' levels deeper than 0.1 eV were 0.4 eV from measured ones on average, and anion vacancies' 0.6 eV; any level at which the 4f shell of Pr gains or loses an electron is missing, and so is any charge that needs one; formation energies were 0.5 eV off for Schottky and Frenkel pairs, nearly all in halides, and a like calculation of neutral oxygen vacancies was 0.8 eV off."}, "notes": ["Charges from +1 to −1 were calculated, in a supercell of 72 atoms whose images lie 9.5 Å apart. There, at one mean-value k-point, away from Γ, VASP relaxed ten defect structures with PBEsol, and then, with r²SCAN, the best at each charge that the defect held. A relaxation stops, often at its first step in the second functional, once it is predicted to gain under 4 meV more in the first or 8 meV in the second, and that gain is counted. One that runs out of steps may have up to 50 meV left. The size correction (after Kumagai and Oba) uses a static permittivity of 11 to 76 by axis.", "N₂ is taken as no richer than at 1000 K and 1 bar, and all else is at 0 K.", "Only the nearest neighbours are listed, so longer bonds may be left out.", "The remaining notes are on the crystal's structure and ground state.", "The gap in r²SCAN is typically 20 to 30% too narrow, by our tests."], "caution": "Some of these results are doubtful; see the notes after them.", "structure": {"cell": {"a": 9.485, "b": 6.153, "c": 5.7, "beta": 117.83}, "sites": [["Mg", "8f", 0.1649, 0.0806, 0.0772], ["Nb", "4e", 0, 0.4106, 0.25], ["N", "4e", 0, 0.0995, 0.25], ["N", "8f", 0.1563, 0.4303, 0.0736]], "relaxed_in": "r²SCAN", "starting_structure": "a calculated one from the Materials Project"}, "values": {"host_band_gap_eV": 2.31, "stable_charges": [1, 0], "further_charges_may_be_stable": true, "transition_levels": [{"charges": "+1/0", "above_valence_band_eV": null, "below_conduction_band_eV": null}], "formation_energy_with_fermi_level_at_valence_band_top_eV": {"+1": 0.15, "0": null}, "formation_energy_with_fermi_level_in_mid_gap_eV": 1.3, "growth_for_these_energies": {"favours_the_defect": "most", "chemical_potentials_from_elements_at_0_K_eV": {"Pr": -1.0, "Mg": -0.2}, "in_equilibrium_with": ["solid MgNb₂N₃ from our own calculations", "solid PrN from the Materials Project"]}, "unpaired_electrons_outside_4f_shells": {"+1": 0, "0": 1}}, "ground_state": {"method": "r²SCAN", "program": "our DFT code", "energy_above_hull_meV_per_atom": 0, "magnetic_order": "none"}, "notes_on_the_results": {"notes": ["Aligned by the mean electrostatic potential, HSE06's valence-band top lies 0.48 eV below r²SCAN's, and its conduction-band bottom 0.25 eV above r²SCAN's, whose gap is 1.58 eV with the supercell's settings. Unless it is said below, a deep level stays put while those edges move, so its depth changes by that edge's shift.", "It isn't known whether the defect can turn negative.", "At a charge of +1, it has 5 N at 2.31 to 2.35 Å, where Mg had 5 N at 2.10 to 2.23 Å. At a charge of 0 the defect has the localised electron. 38% of its orbital is on one Nb, with 21% in all on two more Nb nearby. The first Nb's 5 bonds to N, of 1.92 to 2.26 Å, lengthen by between 0.02 and 0.10 Å.", "The following capture's numbers are only for information, and aren't settled, since the energy of one of its two charges isn't. At a charge of 0 the defect can capture a hole from the valence-band top, which frees 2.05 eV. The atoms then move, by 1.2 amu^½ Å in mass-weighted distance, and give 0.64 eV to phonons, so the emission peaks at 1.41 eV. Of that relaxation, 0.23 eV is the correction for the cell's size, mostly for the ions' polarisation beyond it. The motion and its forces are only those within the cell. By the forces that set off that motion, the phonons' mean energy is 74 meV, and so the Huang–Rhys factor is 8.6. That makes the band 0.51 eV wide at half its height in the cold, and 0.54 eV at 300 K. The two states' parabolas cross 0.78 eV up, which is the classical barrier to capture without light. Any error in HSE06's gap passes into these energies.", "The 4f electrons of Pr are held in the core, so any band edge, level or trapping that they would bring is left out. At a charge of −1 the extra electrons spread widely from each of the search's usual starting structures that settled in PBEsol, whose conduction band lies too low. So four distorted starting structures were relaxed again at a k-point where that band lies 0.45 eV higher. None gave a settled structure with those electrons localised in the gap. A DX centre isn't ruled out.", "At a charge of 0 the electron is loosely trapped. In our tests such ones came out up to 1.1 eV deeper than in HSE06, so that charge's energy and levels aren't settled.", "These numbers aren't settled, and are only for information. With the Fermi level at the valence-band top, the formation energy came out at 2.19 eV at a charge of 0. A localised carrier's energy is from an orbital of the distorted cell without it, and moves with its band edge from r²SCAN to HSE06. Counted from the valence-band top, the runs put the level (+1/0) at 2.04 eV."]}, "run_times": {"this_property": ["Our DFT code, r²SCAN single point (12 atoms, 60 k-points): 6 s on 4 vCPUs (Intel Xeon 6975P-C).", "Our DFT code, HSE06 single point with band energies (12 atoms, 60 k-points, bands at 5 k-points): 46 s on 16 vCPUs (AMD EPYC).", "Our DFT code, r²SCAN single point with band energies (12 atoms, 5×5×5 k-mesh, bands at 4 k-points): 9 s on 4 vCPUs (AMD EPYC).", "Our DFT code, r²SCAN DFPT Γ-point phonons, permittivity and Born charges with their ground state (12 atoms, 105 k-points, further k-points of its own for the field's response): 44 s on 16 vCPUs (Intel Xeon).", "pydefect, finite-size charge corrections, 12 runs: 2 to 4 s each on 4 vCPUs (AMD EPYC), summing to 36 s.", "Its runs, timed or not, include those on the perfect crystal, and any on an element, but not those behind its hull of competing phases."]}}